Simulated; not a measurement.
{"series": "surface segregation, as the dopant changes (its sublattice: cation sites; crystal: InN; face: (0001)-2×2 with metal adatoms; cover: none)", "what_changes": "the dopant", "about": "These values are gathered from the members' own records, and the series may have further members that aren't given here. A pair of members is compared in the methods that have both. The methods disagree on it if two put it in opposite orders, each by more than any stated margin, and it's otherwise too close to tell if one is within that margin. Signs are counted likewise. A percentage is null where the mean size is within the margin. Agreement between methods doesn't show that they're right.", "quantities": [{"quantity": "the segregation energy from a deep layer to the lowest site in the outermost layer of the atoms that it replaces, with any cover left in place, in eV", "methods_and_checks": ["Plane-wave PAW DFT on slabs in the DFT code, with no zero-point terms. The structures were relaxed with r²SCAN+rVV10, and any other method is a single point on those. This sort of step missed our check against measurements. Against 6 measured segregation enthalpies on Si(001) and Ge(001), r²SCAN+rVV10 was off by 0.29 eV on average (53% of their mean size), and too low in 4. On the same structures the error was 0.30 eV (53%) in HSE06-D3(BJ), 0.26 eV (47%) in rev-vdW-DF2, 0.28 eV (51%) in RPBE. Of 9 differences over 0.3 eV between those cases, r²SCAN+rVV10 had the right sign in 8, and was off by 0.39 eV (72%) on average. The references are all one laboratory's, from growth that may not have reached equilibrium, and no compound was checked. RPBE has no dispersion term, so can put a state that dispersion binds, as it does a large adsorbed molecule, far too high. The methods' agreement is therefore also counted without it. "], "members": [{"member": "B", "note": "Its own record lists a doubt.", "r²SCAN+rVV10": 0.32, "HSE06-D3(BJ)": 0.26, "rev-vdW-DF2": 0.72, "RPBE": 0.71}, {"member": "Be", "note": "Its own record lists a doubt. Its deep reference's carrier lies at the surface, so the value depends on that depth. The program warned of one of its states in rev-vdW-DF2 and RPBE.", "r²SCAN+rVV10": 0.95, "HSE06-D3(BJ)": 0.89, "rev-vdW-DF2": 1.24, "RPBE": 1.3}, {"member": "Ca", "note": "Its own record lists a doubt. Its deep reference's carrier lies at the surface, so the value depends on that depth. The program warned of one of its states in rev-vdW-DF2 and RPBE.", "r²SCAN+rVV10": 1.07, "HSE06-D3(BJ)": 1.27, "rev-vdW-DF2": 1.16, "RPBE": 1.27}, {"member": "Ga", "note": "Its own record lists a doubt.", "r²SCAN+rVV10": 0.97, "HSE06-D3(BJ)": 0.98, "rev-vdW-DF2": 0.99, "RPBE": 1.03}, {"member": "Ge", "note": "Its own record lists a doubt.", "r²SCAN+rVV10": 0.19, "HSE06-D3(BJ)": 0.1, "rev-vdW-DF2": 0.45, "RPBE": 0.55}, {"member": "Mg", "note": "Its own record lists a doubt. Its deep reference's carrier lies at the surface, so the value depends on that depth. The program warned of one of its states in rev-vdW-DF2 and RPBE.", "r²SCAN+rVV10": 1.32, "HSE06-D3(BJ)": 1.36, "rev-vdW-DF2": 1.34, "RPBE": 1.41}, {"member": "Sc", "r²SCAN+rVV10": 3.43, "HSE06-D3(BJ)": 3.58, "rev-vdW-DF2": 3.41, "RPBE": 3.57}, {"member": "Si", "note": "Its own record lists a doubt.", "r²SCAN+rVV10": 2.6, "HSE06-D3(BJ)": 2.46, "rev-vdW-DF2": 2.89, "RPBE": 2.91}, {"member": "Sn", "note": "Its own record lists a doubt.", "r²SCAN+rVV10": -0.43, "HSE06-D3(BJ)": -0.52, "rev-vdW-DF2": -0.23, "RPBE": -0.15}, {"member": "Y", "note": "Its own record lists a doubt.", "r²SCAN+rVV10": 3.2, "HSE06-D3(BJ)": 3.34, "rev-vdW-DF2": 3.26, "RPBE": 3.37}, {"member": "Zn", "note": "Its own record lists a doubt. Its deep reference's carrier lies at the surface, so the value depends on that depth.", "r²SCAN+rVV10": -0.1, "HSE06-D3(BJ)": -0.14, "rev-vdW-DF2": -0.16, "RPBE": -0.21}], "agreement": {"margin": 0.03, "all methods but RPBE": {"on_each_member's_sign": {"agree": 11, "disagree": 0}, "on_each_pair's_order": {"agree": 53, "disagree": 2}}, "all methods": {"on_each_member's_sign": {"agree": 11, "disagree": 0}, "on_each_pair's_order": {"agree": 52, "disagree": 3}}, "HSE06-D3(BJ) against r²SCAN+rVV10": {"on_each_member's_sign": {"agree": 11, "disagree": 0}, "on_each_pair's_order": {"agree": 54, "disagree": 0, "too_close_to_tell": 1}, "mean_difference": 0.00545, "mean_absolute_difference_as_percent_of_the_mean_size": 7.0, "mean_absolute_difference_in_changes_between_members_as_percent_of_their_mean_size": 8.6}, "rev-vdW-DF2 against r²SCAN+rVV10": {"on_each_member's_sign": {"agree": 11, "disagree": 0}, "on_each_pair's_order": {"agree": 53, "disagree": 1, "too_close_to_tell": 1}, "mean_difference": 0.141, "mean_absolute_difference_as_percent_of_the_mean_size": 11.7, "mean_absolute_difference_in_changes_between_members_as_percent_of_their_mean_size": 11.9}, "RPBE against r²SCAN+rVV10": {"on_each_member's_sign": {"agree": 11, "disagree": 0}, "on_each_pair's_order": {"agree": 52, "disagree": 1, "too_close_to_tell": 2}, "mean_difference": 0.204, "mean_absolute_difference_as_percent_of_the_mean_size": 16.9, "mean_absolute_difference_in_changes_between_members_as_percent_of_their_mean_size": 11.8}}}, {"quantity": "the segregation energy from a deep layer to the lowest site in the second outermost layer of the atoms that it replaces, with any cover left in place, in eV", "methods_and_checks": ["Plane-wave PAW DFT on slabs in the DFT code, with no zero-point terms. The structures were relaxed with r²SCAN+rVV10, and any other method is a single point on those. This sort of step missed our check against measurements. Against 6 measured segregation enthalpies on Si(001) and Ge(001), r²SCAN+rVV10 was off by 0.29 eV on average (53% of their mean size), and too low in 4. On the same structures the error was 0.30 eV (53%) in HSE06-D3(BJ), 0.26 eV (47%) in rev-vdW-DF2, 0.28 eV (51%) in RPBE. Of 9 differences over 0.3 eV between those cases, r²SCAN+rVV10 had the right sign in 8, and was off by 0.39 eV (72%) on average. The references are all one laboratory's, from growth that may not have reached equilibrium, and no compound was checked. RPBE has no dispersion term, so can put a state that dispersion binds, as it does a large adsorbed molecule, far too high. The methods' agreement is therefore also counted without it. "], "members": [{"member": "B", "note": "Its own record lists a doubt.", "r²SCAN+rVV10": -1.47, "HSE06-D3(BJ)": -1.62, "rev-vdW-DF2": -1.49, "RPBE": -1.73}, {"member": "Be", "note": "Its own record lists a doubt. Its deep reference's carrier lies at the surface, so the value depends on that depth. The program warned of one of its states in rev-vdW-DF2 and RPBE.", "r²SCAN+rVV10": -1.05, "HSE06-D3(BJ)": -1.11, "rev-vdW-DF2": -1.09, "RPBE": -1.25}, {"member": "Ca", "note": "Its own record lists a doubt. Its deep reference's carrier lies at the surface, so the value depends on that depth. The program warned of one of its states in rev-vdW-DF2 and RPBE.", "r²SCAN+rVV10": -0.9, "HSE06-D3(BJ)": -0.79, "rev-vdW-DF2": -0.79, "RPBE": -0.83}, {"member": "Ga", "note": "Its own record lists a doubt.", "r²SCAN+rVV10": 0.08, "HSE06-D3(BJ)": 0.09, "rev-vdW-DF2": 0.02, "RPBE": -0.05}, {"member": "Ge", "note": "Its own record lists a doubt.", "r²SCAN+rVV10": -0.15, "HSE06-D3(BJ)": -0.19, "rev-vdW-DF2": -0.15, "RPBE": -0.15}, {"member": "Mg", "note": "Its own record lists a doubt. Its deep reference's carrier lies at the surface, so the value depends on that depth. The program warned of one of its states in rev-vdW-DF2 and RPBE.", "r²SCAN+rVV10": -0.51, "HSE06-D3(BJ)": -0.62, "rev-vdW-DF2": -0.61, "RPBE": -0.57}, {"member": "Sc", "r²SCAN+rVV10": 0.21, "HSE06-D3(BJ)": 0.29, "rev-vdW-DF2": 0.27, "RPBE": 0.24}, {"member": "Si", "note": "Its own record lists a doubt.", "r²SCAN+rVV10": 0.39, "HSE06-D3(BJ)": 0.33, "rev-vdW-DF2": 0.38, "RPBE": 0.31}, {"member": "Sn", "note": "Its own record lists a doubt.", "r²SCAN+rVV10": -0.56, "HSE06-D3(BJ)": -0.61, "rev-vdW-DF2": -0.53, "RPBE": -0.49}, {"member": "Y", "note": "Its own record lists a doubt.", "r²SCAN+rVV10": -0.24, "HSE06-D3(BJ)": -0.17, "rev-vdW-DF2": -0.11, "RPBE": -0.12}, {"member": "Zn", "note": "Its own record lists a doubt. Its deep reference's carrier lies at the surface, so the value depends on that depth.", "r²SCAN+rVV10": -0.83, "HSE06-D3(BJ)": -0.96, "rev-vdW-DF2": -0.97, "RPBE": -1.01}], "agreement": {"margin": 0.03, "all methods but RPBE": {"on_each_member's_sign": {"agree": 10, "disagree": 0, "too_close_to_tell": 1}, "on_each_pair's_order": {"agree": 52, "disagree": 3}}, "all methods": {"on_each_member's_sign": {"agree": 10, "disagree": 1}, "on_each_pair's_order": {"agree": 52, "disagree": 3}}, "HSE06-D3(BJ) against r²SCAN+rVV10": {"on_each_member's_sign": {"agree": 11, "disagree": 0}, "on_each_pair's_order": {"agree": 52, "disagree": 1, "too_close_to_tell": 2}, "mean_difference": -0.03, "mean_absolute_difference_as_percent_of_the_mean_size": 13.6, "mean_absolute_difference_in_changes_between_members_as_percent_of_their_mean_size": 15.0}, "rev-vdW-DF2 against r²SCAN+rVV10": {"on_each_member's_sign": {"agree": 10, "disagree": 0, "too_close_to_tell": 1}, "on_each_pair's_order": {"agree": 52, "disagree": 3}, "mean_difference": -0.00364, "mean_absolute_difference_as_percent_of_the_mean_size": 11.0, "mean_absolute_difference_in_changes_between_members_as_percent_of_their_mean_size": 14.3}, "RPBE against r²SCAN+rVV10": {"on_each_member's_sign": {"agree": 10, "disagree": 1}, "on_each_pair's_order": {"agree": 52, "disagree": 2, "too_close_to_tell": 1}, "mean_difference": -0.0564, "mean_absolute_difference_as_percent_of_the_mean_size": 18.8, "mean_absolute_difference_in_changes_between_members_as_percent_of_their_mean_size": 21.8}}}]}